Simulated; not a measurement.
{"material": "amorphous Y₀.₈Ti₀.₂O₁.₆ on InAlAs₂", "family": "amorphous insulators on silicon, germanium and other cubic channels", "design": {"channel": "InAlAs2", "host": "Y", "guest": "Ti", "share": 0.2, "nitrogen": 0}, "what": "one periodic stack of amorphous Y₀.₈Ti₀.₂O₁.₆ and InAlAs₂(001), with two interfaces", "formula": "Al24In24Ti11Y44As40O100", "method": "A stack is periodic, with two abrupt interfaces on InAlAs₂(001), and has no native oxide, interlayer, hydrogen or fixed charge. Both of the channel's faces end in Al and In. The insulator has just enough extra anions to take the electrons of the faces' cut bonds. The channel is an unstrained, ordered cell of eight atoms, and not a random alloy. The insulator was melted and quenched between the faces by the learned potential PET-MAD, with every mass set to 25 u, under restraints that keep the channel whole, its back bonds free of anions, the anions apart and the film unpolarised. Then r²SCAN relaxed it for up to about eight steps at one k-point, with the channel's inner planes held, and lined up the two sides by the potentials at their atoms. The insulator's edges are medians over 6 cells of the glass alone, which PET-MAD quenched and r²SCAN relaxed. They are from PBE0 with 1/ε∞ of exact exchange, in one snapshot of PET-MAD's zero-point and 300 K vibrations. The channel's edges are HSE06's at r²SCAN's lattice, with the valence edge raised as spin–orbit coupling raises r²SCAN's. The code is our DFT code, but for the channel's lattice and spin–orbit shift and the glass's ε∞, which are VASP's.", "check_against_measurements": {"summary": "This method failed its check, against internal photoemission from one group on 12 channels and photoemission from seven groups on silicon. Between channels, a change in the insulator's conduction edge over the channel's valence edge was 0.68 eV off (root mean square), where 0.5 was allowed and predicting no change gives 0.70. A change of insulator was 0.69 eV off for electrons, against 0.64, and 0.87 for holes, against 0.92. Without silica, both were about twice as far off as predicting no change. Against internal photoemission, the conduction edges of insulators other than silica lay 0.5 eV too low on silicon, on average, and 0.5 eV too high on germanium. Barriers for holes were 0.7 eV too high on average, and Al₂O₃'s and HfO₂'s on silicon 0.9 to 2.3 eV too high. Nine of the alloy channels weren't compared, SiGe among them. The channel's gap, which the barrier for electrons subtracts, is unchecked, as are the density, the permittivity and the bonds.", "properties": {}}, "caveats": ["The potential feels no long-range field, and it sets where the ions near the interface end up, and so the interface's dipole. Melting eight pairs again in r²SCAN moved their mean barriers by up to 0.7 eV, and the standard errors leave that out.", "A stack has a gap if r²SCAN gives it over 0.3 eV at its one k-point. The others are averaged in, and the mean is unsound if they are the majority.", "By our own rule, a cell is partly crystallised if its cations' strongest Bragg peak is over half a perfect crystal's. Glassy ones have 0.15 to 0.4 of it, and some lie between.", "The hybrid's gaps of these glasses can miss those of real films by about 2 eV either way. Silica's is 9.9 eV against a measured 8.9 (Afanas'ev and Stesmans, 2000)."], "this_stack": {"electron_barrier_ev": 1.705, "hole_barrier_ev": 2.445, "r2scan_gap_at_one_k_point_ev": 1.845}, "mean_of_all_stacks": {"electron_barrier_ev": 1.624, "hole_barrier_ev": 2.523, "percent_with_a_gap": 100.0}, "partly_crystallised": false, "strongest_bragg_peak_of_the_cations": 0.204, "mean_atom_of_the_channel_faces": {"bonds_to_insulator_anions": 2.062, "bonds_to_insulator_cations": 0.0, "bonds_along_the_face": 0.0, "share_with_under_four_bonds": 0.0}, "largest_force_left_ev_angstrom": 0.074, "quench_ps": 13.8, "structure_from_learned_potential": {"lattice_angstrom": [[11.771, 0.0, 0.0], [0.0, 11.771, 0.0], [0.0, 0.0, 32.814]], "sites_fractional": [["Al", 0.9972, 0.9897, 0.4584], ["In", 0.2751, 0.2723, 0.4412], ["Al", 0.9885, 0.4664, 0.4562], ["In", 0.2661, 0.7514, 0.4558], ["Al", 0.4875, 0.9719, 0.4643], ["In", 0.7578, 0.2751, 0.4516], ["Al", 0.4908, 0.4951, 0.4396], ["In", 0.785, 0.788, 0.4394], ["As", 0.1088, 0.3725, 0.4036], ["As", 0.3973, 0.1186, 0.405], ["As", 0.1154, 0.8692, 0.4101], ["As", 0.3789, 0.631, 0.4006], ["As", 0.6157, 0.3695, 0.4002], ["As", 0.89, 0.1293, 0.4102], ["As", 0.611, 0.8824, 0.4039], ["As", 0.9017, 0.6218, 0.4077], ["Al", 0.9965, 0.2461, 0.3594], ["In", 0.2494, 0.9993, 0.362], ["Al", 0.0068, 0.75, 0.3605], ["In", 0.2461, 0.5003, 0.3583], ["Al", 0.4982, 0.2444, 0.3577], ["In", 0.753, 0.0076, 0.361], ["Al", 0.5029, 0.7538, 0.3584], ["In", 0.7551, 0.5052, 0.3602], ["As", 0.1142, 0.125, 0.3139], ["As", 0.3858, 0.375, 0.3139], ["As", 0.1142, 0.625, 0.3139], ["As", 0.3858, 0.875, 0.3139], ["As", 0.6142, 0.125, 0.3139], ["As", 0.8858, 0.375, 0.3139], ["As", 0.6142, 0.625, 0.3139], ["As", 0.8858, 0.875, 0.3139], ["Al", 0.0, 0.0, 0.269], ["In", 0.25, 0.25, 0.269], ["Al", 0.0, 0.5, 0.269], ["In", 0.25, 0.75, 0.269], ["Al", 0.5, 0.0, 0.269], ["In", 0.75, 0.25, 0.269], ["Al", 0.5, 0.5, 0.269], ["In", 0.75, 0.75, 0.269], ["As", 0.1142, 0.375, 0.2242], ["As", 0.3858, 0.125, 0.2242], ["As", 0.1142, 0.875, 0.2242], ["As", 0.3858, 0.625, 0.2242], ["As", 0.6142, 0.375, 0.2242], ["As", 0.8858, 0.125, 0.2242], ["As", 0.6142, 0.875, 0.2242], ["As", 0.8858, 0.625, 0.2242], ["Al", 0.0, 0.25, 0.1794], ["In", 0.25, 0.0, 0.1794], ["Al", 0.0, 0.75, 0.1794], ["In", 0.25, 0.5, 0.1794], ["Al", 0.5, 0.25, 0.1794], ["In", 0.75, 0.0, 0.1794], ["Al", 0.5, 0.75, 0.1794], ["In", 0.75, 0.5, 0.1794], ["As", 0.1142, 0.125, 0.1345], ["As", 0.3858, 0.375, 0.1345], ["As", 0.1142, 0.625, 0.1345], ["As", 0.3858, 0.875, 0.1345], ["As", 0.6142, 0.125, 0.1345], ["As", 0.8858, 0.375, 0.1345], ["As", 0.6142, 0.625, 0.1345], ["As", 0.8858, 0.875, 0.1345], ["Al", 0.9991, 0.0031, 0.0868], ["In", 0.2481, 0.2492, 0.0892], ["Al", 0.0047, 0.4999, 0.0851], ["In", 0.2497, 0.7468, 0.09], ["Al", 0.5035, 0.996, 0.0923], ["In", 0.7595, 0.2454, 0.0894], ["Al", 0.4994, 0.5016, 0.0936], ["In", 0.7561, 0.7483, 0.0871], ["As", 0.1338, 0.3764, 0.0386], ["As", 0.3862, 0.1137, 0.047], ["As", 0.1228, 0.8769, 0.0433], ["As", 0.3907, 0.6207, 0.0479], ["As", 0.6141, 0.3772, 0.0524], ["As", 0.8905, 0.1328, 0.0368], ["As", 0.6188, 0.8853, 0.047], ["As", 0.8898, 0.6251, 0.0355], ["Al", 0.0166, 0.2592, 0.9901], ["In", 0.2919, 0.964, 0.9994], ["Al", 0.0161, 0.7698, 0.9912], ["In", 0.3191, 0.4617, 0.998], ["Al", 0.5042, 0.2462, 0.0096], ["In", 0.7127, 0.0422, 0.9988], ["Al", 0.5074, 0.7485, 0.0058], ["In", 0.703, 0.5235, 0.0029], ["O", 0.5049, 0.9571, 0.6274], ["Y", 0.4852, 0.5639, 0.5923], ["O", 0.9731, 0.4973, 0.6304], ["O", 0.8593, 0.4129, 0.4749], ["Ti", 0.753, 0.1799, 0.725], ["Y", 0.3148, 0.314, 0.8308], ["Y", 0.6195, 0.7781, 0.824], ["O", 0.8327, 0.0525, 0.7285], ["Ti", 0.9036, 0.3883, 0.6667], ["Y", 0.3239, 0.3075, 0.601], ["O", 0.7326, 0.7321, 0.4981], ["O", 0.0952, 0.6792, 0.9597], ["O", 0.0072, 0.4744, 0.8853], ["O", 0.571, 0.3712, 0.7027], ["O", 0.8288, 0.0876, 0.6232], ["O", 0.9338, 0.2603, 0.572], ["O", 0.8176, 0.6648, 0.926], ["O", 0.2827, 0.9009, 0.8044], ["O", 0.6781, 0.2147, 0.7698], ["Y", 0.5472, 0.4894, 0.8197], ["O", 0.9541, 0.8705, 0.9596], ["O", 0.2879, 0.6697, 0.515], ["Y", 0.0207, 0.1446, 0.6202], ["Y", 0.0554, 0.9985, 0.9259], ["O", 0.7368, 0.7966, 0.5914], ["Y", 0.8072, 0.8478, 0.9143], ["Y", 0.4882, 0.9953, 0.5539], ["O", 0.6698, 0.2665, 0.5089], ["O", 0.4644, 0.3914, 0.8822], ["Y", 0.0791, 0.1561, 0.8089], ["O", 0.4311, 0.3354, 0.9761], ["O", 0.9096, 0.4347, 0.7167], ["Y", 0.0795, 0.3091, 0.9018], ["O", 0.3273, 0.6414, 0.613], ["O", 0.0784, 0.1707, 0.953], ["O", 0.9771, 0.3723, 0.959], ["O", 0.6915, 0.2103, 0.8821], ["O", 0.3654, 0.2058, 0.6624], ["O", 0.5019, 0.4201, 0.6336], ["Y", 0.6475, 0.0774, 0.6384], ["O", 0.1797, 0.4388, 0.5773], ["Y", 0.5933, 0.122, 0.8283], ["O", 0.1545, 0.1006, 0.6716], ["Y", 0.6376, 0.6122, 0.9132], ["O", 0.8787, 0.0233, 0.9027], ["O", 0.8764, 0.9149, 0.4742], ["O", 0.0781, 0.4819, 0.4977], ["O", 0.4318, 0.0838, 0.4961], ["O", 0.616, 0.5957, 0.5523], ["O", 0.2375, 0.9472, 0.9396], ["O", 0.1612, 0.8963, 0.7299], ["Y", 0.3002, 0.0435, 0.6317], ["O", 0.678, 0.4477, 0.945], ["O", 0.1019, 0.7088, 0.6091], ["Ti", 0.0172, 0.3802, 0.7572], ["O", 0.8645, 0.5513, 0.5557], ["O", 0.3761, 0.8281, 0.8827], ["O", 0.235, 0.4047, 0.8839], ["Ti", 0.8, 0.7924, 0.6955], ["O", 0.5941, 0.9221, 0.5006], ["O", 0.9659, 0.214, 0.8614], ["O", 0.0007, 0.9868, 0.7897], ["O", 0.7756, 0.276, 0.6794], ["O", 0.216, 0.1648, 0.8567], ["O", 0.9951, 0.2236, 0.751], ["Y", 0.8294, 0.6257, 0.615], ["Y", 0.09, 0.8254, 0.8083], ["O", 0.9663, 0.477, 0.7955], ["O", 0.2438, 0.6326, 0.8766], ["Ti", 0.831, 0.1406, 0.8715], ["O", 0.201, 0.6696, 0.7896], ["O", 0.5041, 0.6699, 0.7878], ["O", 0.4141, 0.8286, 0.974], ["Y", 0.1602, 0.547, 0.6346], ["Y", 0.5172, 0.9161, 0.9193], ["O", 0.4298, 0.063, 0.7597], ["O", 0.6474, 0.2508, 0.6106], ["O", 0.753, 0.4588, 0.6372], ["Y", 0.3517, 0.7066, 0.8271], ["O", 0.2811, 0.4134, 0.6581], ["Y", 0.8209, 0.9322, 0.7821], ["Y", 0.0315, 0.034, 0.7213], ["Y", 0.0847, 0.8024, 0.6696], ["Y", 0.9577, 0.5525, 0.9391], ["O", 0.5017, 0.7976, 0.5696], ["O", 0.1413, 0.342, 0.8026], ["O", 0.3003, 0.9566, 0.5657], ["O", 0.191, 0.162, 0.5906], ["O", 0.3947, 0.406, 0.4653], ["O", 0.3569, 0.3568, 0.7322], ["Ti", 0.2894, 0.9677, 0.7531], ["O", 0.3443, 0.4979, 0.8133], ["O", 0.6833, 0.9444, 0.9486], ["Y", 0.4722, 0.2718, 0.5149], ["Y", 0.616, 0.6197, 0.7277], ["O", 0.6902, 0.5314, 0.7746], ["O", 0.4273, 0.5691, 0.7061], ["O", 0.7147, 0.9028, 0.6601], ["Y", 0.9976, 0.4279, 0.5584], ["Y", 0.2627, 0.5446, 0.7461], ["O", 0.7631, 0.6471, 0.686], ["O", 0.4266, 0.1738, 0.5704], ["Y", 0.233, 0.0982, 0.5276], ["O", 0.4768, 0.0526, 0.8765], ["O", 0.5755, 0.5744, 0.4712], ["Y", 0.7386, 0.5472, 0.5078], ["O", 0.2034, 0.1076, 0.7551], ["Y", 0.1161, 0.5345, 0.8362], ["O", 0.9175, 0.9359, 0.5712], ["Y", 0.5365, 0.7341, 0.5051], ["Y", 0.2079, 0.258, 0.6999], ["Y", 0.2636, 0.7438, 0.9295], ["O", 0.4882, 0.2774, 0.8074], ["O", 0.1171, 0.9202, 0.8683], ["O", 0.9932, 0.9693, 0.6533], ["O", 0.616, 0.949, 0.7965], ["O", 0.3944, 0.8708, 0.7208], ["Y", 0.8396, 0.5975, 0.8159], ["O", 0.0029, 0.6834, 0.8348], ["Y", 0.2616, 0.4768, 0.5163], ["Ti", 0.3546, 0.511, 0.8922], ["O", 0.4025, 0.8511, 0.4733], ["Ti", 0.5944, 0.8214, 0.6157], ["O", 0.9214, 0.8302, 0.7279], ["O", 0.9014, 0.7773, 0.6473], ["O", 0.7843, 0.0719, 0.8271], ["O", 0.0207, 0.2874, 0.6624], ["Ti", 0.4218, 0.4239, 0.685], ["O", 0.6163, 0.1136, 0.7035], ["O", 0.6019, 0.1758, 0.9782], ["O", 0.5462, 0.7064, 0.6468], ["Y", 0.4948, 0.2304, 0.7424], ["O", 0.6722, 0.0323, 0.5681], ["O", 0.6008, 0.6602, 0.9802], ["O", 0.4117, 0.4209, 0.5542], ["O", 0.6316, 0.7995, 0.8899], ["Ti", 0.65, 0.3574, 0.6508], ["O", 0.1342, 0.4274, 0.7255], ["O", 0.0937, 0.0452, 0.4916], ["Y", 0.3617, 0.7399, 0.6728], ["Y", 0.2477, 0.7763, 0.577], ["O", 0.2526, 0.863, 0.6422], ["O", 0.6903, 0.5665, 0.8531], ["Y", 0.7642, 0.1964, 0.5632], ["O", 0.6826, 0.8009, 0.7375], ["O", 0.2019, 0.6548, 0.6914], ["Y", 0.7698, 0.8938, 0.5311], ["Y", 0.5802, 0.3051, 0.9253], ["O", 0.797, 0.7843, 0.8206], ["O", 0.2674, 0.2728, 0.5062], ["Y", 0.2922, 0.9929, 0.8655], ["Ti", 0.8667, 0.926, 0.6216], ["O", 0.3433, 0.5626, 0.9448], ["Y", 0.5576, 0.9464, 0.7323], ["O", 0.4719, 0.6093, 0.8717]]}, "structure_after_r2scan": {"lattice_angstrom": [[11.771, 0.0, 0.0], [0.0, 11.771, 0.0], [0.0, 0.0, 32.814]], "sites_fractional": [["Al", 0.9913, 0.9897, 0.4565], ["In", 0.2758, 0.2718, 0.4407], ["Al", 0.9853, 0.4659, 0.4554], ["In", 0.2643, 0.75, 0.4545], ["Al", 0.4826, 0.9731, 0.4626], ["In", 0.7544, 0.2742, 0.4517], ["Al", 0.4891, 0.4934, 0.438], ["In", 0.7809, 0.7862, 0.4384], ["As", 0.1076, 0.3698, 0.4038], ["As", 0.3953, 0.1176, 0.4041], ["As", 0.113, 0.8674, 0.4096], ["As", 0.376, 0.6295, 0.3995], ["As", 0.6147, 0.3671, 0.3995], ["As", 0.8861, 0.1301, 0.4096], ["As", 0.6082, 0.8813, 0.4032], ["As", 0.8998, 0.6215, 0.4072], ["Al", 0.9956, 0.2453, 0.3592], ["In", 0.2475, 0.9974, 0.3617], ["Al", 0.0054, 0.7489, 0.3601], ["In", 0.2434, 0.4975, 0.3582], ["Al", 0.4972, 0.2435, 0.3572], ["In", 0.751, 0.006, 0.3608], ["Al", 0.5015, 0.7521, 0.3582], ["In", 0.7538, 0.5041, 0.3602], ["As", 0.1142, 0.125, 0.3139], ["As", 0.3858, 0.375, 0.3139], ["As", 0.1142, 0.625, 0.3139], ["As", 0.3858, 0.875, 0.3139], ["As", 0.6142, 0.125, 0.3139], ["As", 0.8858, 0.375, 0.3139], ["As", 0.6142, 0.625, 0.3139], ["As", 0.8858, 0.875, 0.3139], ["Al", 0.0, 0.0, 0.269], ["In", 0.25, 0.25, 0.269], ["Al", 0.0, 0.5, 0.269], ["In", 0.25, 0.75, 0.269], ["Al", 0.5, 0.0, 0.269], ["In", 0.75, 0.25, 0.269], ["Al", 0.5, 0.5, 0.269], ["In", 0.75, 0.75, 0.269], ["As", 0.1142, 0.375, 0.2242], ["As", 0.3858, 0.125, 0.2242], ["As", 0.1142, 0.875, 0.2242], ["As", 0.3858, 0.625, 0.2242], ["As", 0.6142, 0.375, 0.2242], ["As", 0.8858, 0.125, 0.2242], ["As", 0.6142, 0.875, 0.2242], ["As", 0.8858, 0.625, 0.2242], ["Al", 0.0, 0.25, 0.1794], ["In", 0.25, 0.0, 0.1794], ["Al", 0.0, 0.75, 0.1794], ["In", 0.25, 0.5, 0.1794], ["Al", 0.5, 0.25, 0.1794], ["In", 0.75, 0.0, 0.1794], ["Al", 0.5, 0.75, 0.1794], ["In", 0.75, 0.5, 0.1794], ["As", 0.1142, 0.125, 0.1345], ["As", 0.3858, 0.375, 0.1345], ["As", 0.1142, 0.625, 0.1345], ["As", 0.3858, 0.875, 0.1345], ["As", 0.6142, 0.125, 0.1345], ["As", 0.8858, 0.375, 0.1345], ["As", 0.6142, 0.625, 0.1345], ["As", 0.8858, 0.875, 0.1345], ["Al", 0.9979, 0.0041, 0.0867], ["In", 0.2462, 0.2513, 0.0892], ["Al", 0.0035, 0.5002, 0.0849], ["In", 0.2488, 0.7482, 0.0906], ["Al", 0.5008, 0.9976, 0.0922], ["In", 0.7578, 0.247, 0.0895], ["Al", 0.4989, 0.5021, 0.0931], ["In", 0.7545, 0.7487, 0.0878], ["As", 0.131, 0.3772, 0.038], ["As", 0.3825, 0.1143, 0.0467], ["As", 0.1206, 0.8759, 0.0437], ["As", 0.3886, 0.6226, 0.0479], ["As", 0.6132, 0.3786, 0.0515], ["As", 0.8874, 0.1337, 0.0366], ["As", 0.6154, 0.8838, 0.0476], ["As", 0.8862, 0.6253, 0.036], ["Al", 0.0124, 0.2603, 0.9896], ["In", 0.2861, 0.9643, 0.999], ["Al", 0.0123, 0.7668, 0.9927], ["In", 0.315, 0.4654, 0.9979], ["Al", 0.4985, 0.2499, 0.0097], ["In", 0.7028, 0.0473, 0.0011], ["Al", 0.5029, 0.7506, 0.0053], ["In", 0.6999, 0.5262, 0.0013], ["O", 0.4923, 0.9552, 0.626], ["Y", 0.478, 0.5673, 0.5905], ["O", 0.9687, 0.4996, 0.6283], ["O", 0.8554, 0.4123, 0.4736], ["Ti", 0.7419, 0.1809, 0.7233], ["Y", 0.3064, 0.3155, 0.8304], ["Y", 0.6136, 0.7772, 0.8258], ["O", 0.8246, 0.0561, 0.7264], ["Ti", 0.8995, 0.3918, 0.6654], ["Y", 0.3166, 0.3066, 0.6002], ["O", 0.7278, 0.732, 0.4967], ["O", 0.0899, 0.6803, 0.9592], ["O", 0.9996, 0.471, 0.8841], ["O", 0.5644, 0.3679, 0.7012], ["O", 0.8176, 0.0949, 0.6239], ["O", 0.9273, 0.2626, 0.5718], ["O", 0.8087, 0.6611, 0.9279], ["O", 0.2694, 0.9032, 0.8036], ["O", 0.6699, 0.2112, 0.7693], ["Y", 0.5365, 0.4937, 0.8185], ["O", 0.9496, 0.8699, 0.9622], ["O", 0.2865, 0.6671, 0.5135], ["Y", 0.0148, 0.148, 0.6197], ["Y", 0.0467, 0.9974, 0.9261], ["O", 0.7274, 0.7914, 0.5878], ["Y", 0.7954, 0.8472, 0.9219], ["Y", 0.4779, 0.9919, 0.5522], ["O", 0.6658, 0.2627, 0.5086], ["O", 0.459, 0.3966, 0.882], ["Y", 0.0675, 0.157, 0.8082], ["O", 0.4249, 0.338, 0.9759], ["O", 0.9113, 0.4437, 0.7144], ["Y", 0.0733, 0.3073, 0.9008], ["O", 0.3195, 0.6432, 0.6117], ["O", 0.0702, 0.1703, 0.9523], ["O", 0.9747, 0.3738, 0.9585], ["O", 0.684, 0.2073, 0.8826], ["O", 0.358, 0.2038, 0.6606], ["O", 0.5011, 0.4289, 0.6334], ["Y", 0.6312, 0.079, 0.6366], ["O", 0.1744, 0.4386, 0.5763], ["Y", 0.5861, 0.1235, 0.8285], ["O", 0.1471, 0.1024, 0.6704], ["Y", 0.6277, 0.6121, 0.9127], ["O", 0.8678, 0.0158, 0.9037], ["O", 0.8717, 0.9133, 0.4727], ["O", 0.0736, 0.4809, 0.4972], ["O", 0.4264, 0.0839, 0.4949], ["O", 0.6039, 0.5923, 0.5479], ["O", 0.2307, 0.9493, 0.939], ["O", 0.1517, 0.8987, 0.7274], ["Y", 0.2924, 0.0432, 0.6301], ["O", 0.6686, 0.4486, 0.9441], ["O", 0.0932, 0.7078, 0.6072], ["Ti", 0.0113, 0.3814, 0.7564], ["O", 0.8584, 0.5532, 0.5541], ["O", 0.369, 0.8308, 0.8817], ["O", 0.2288, 0.4061, 0.8833], ["Ti", 0.7919, 0.7978, 0.6924], ["O", 0.5882, 0.9226, 0.499], ["O", 0.9567, 0.2078, 0.8624], ["O", 0.9906, 0.9868, 0.7885], ["O", 0.7708, 0.2832, 0.6798], ["O", 0.2058, 0.1662, 0.8558], ["O", 0.984, 0.2267, 0.751], ["Y", 0.8271, 0.6283, 0.6134], ["Y", 0.0776, 0.8259, 0.8093], ["O", 0.9585, 0.478, 0.7943], ["O", 0.2351, 0.6343, 0.8761], ["Ti", 0.8221, 0.1345, 0.8725], ["O", 0.1902, 0.6711, 0.7891], ["O", 0.4951, 0.6786, 0.7871], ["O", 0.4078, 0.8298, 0.9737], ["Y", 0.1556, 0.5475, 0.6335], ["Y", 0.5078, 0.9193, 0.9193], ["O", 0.4177, 0.0674, 0.76], ["O", 0.6421, 0.2538, 0.6097], ["O", 0.7501, 0.4624, 0.6354], ["Y", 0.3417, 0.7105, 0.8263], ["O", 0.2783, 0.4148, 0.6571], ["Y", 0.8094, 0.9348, 0.7797], ["Y", 0.0225, 0.0357, 0.7201], ["Y", 0.0764, 0.8042, 0.6675], ["Y", 0.9539, 0.5523, 0.9379], ["O", 0.4936, 0.7954, 0.5677], ["O", 0.131, 0.3417, 0.8032], ["O", 0.2905, 0.9559, 0.5636], ["O", 0.1838, 0.1628, 0.5892], ["O", 0.3944, 0.4046, 0.4647], ["O", 0.3526, 0.3595, 0.7312], ["Ti", 0.2764, 0.9699, 0.7522], ["O", 0.3364, 0.4999, 0.8113], ["O", 0.6686, 0.9475, 0.9516], ["Y", 0.4686, 0.2697, 0.5154], ["Y", 0.6078, 0.6282, 0.7266], ["O", 0.6773, 0.5333, 0.7729], ["O", 0.4224, 0.5735, 0.7054], ["O", 0.7073, 0.9067, 0.6549], ["Y", 0.9917, 0.4297, 0.5578], ["Y", 0.2569, 0.5483, 0.745], ["O", 0.7567, 0.6515, 0.6847], ["O", 0.4196, 0.1704, 0.5704], ["Y", 0.2246, 0.0985, 0.5263], ["O", 0.4671, 0.0555, 0.8763], ["O", 0.5757, 0.5766, 0.4672], ["Y", 0.7339, 0.5471, 0.5059], ["O", 0.191, 0.1087, 0.7541], ["Y", 0.1072, 0.5347, 0.8354], ["O", 0.9031, 0.9521, 0.5694], ["Y", 0.5317, 0.7322, 0.503], ["Y", 0.2037, 0.2592, 0.6984], ["Y", 0.2561, 0.7457, 0.9292], ["O", 0.4819, 0.2811, 0.8078], ["O", 0.1089, 0.9188, 0.8686], ["O", 0.9852, 0.9744, 0.6513], ["O", 0.6069, 0.9488, 0.797], ["O", 0.3824, 0.8763, 0.719], ["Y", 0.83, 0.5971, 0.8137], ["O", 0.992, 0.6819, 0.8346], ["Y", 0.2574, 0.4742, 0.5153], ["Ti", 0.3468, 0.514, 0.8919], ["O", 0.398, 0.8519, 0.4716], ["Ti", 0.5883, 0.8218, 0.6134], ["O", 0.9119, 0.8372, 0.7248], ["O", 0.8935, 0.7834, 0.6444], ["O", 0.7765, 0.069, 0.8275], ["O", 0.0186, 0.2924, 0.6612], ["Ti", 0.419, 0.4279, 0.6844], ["O", 0.6056, 0.114, 0.7024], ["O", 0.595, 0.179, 0.978], ["O", 0.5385, 0.7076, 0.6448], ["Y", 0.4879, 0.2337, 0.7429], ["O", 0.6614, 0.0295, 0.5685], ["O", 0.5964, 0.6631, 0.9794], ["O", 0.406, 0.4183, 0.5542], ["O", 0.6268, 0.8024, 0.8914], ["Ti", 0.6462, 0.3615, 0.6495], ["O", 0.1325, 0.4263, 0.7261], ["O", 0.0868, 0.0481, 0.4895], ["Y", 0.3549, 0.7441, 0.6706], ["Y", 0.2397, 0.7755, 0.575], ["O", 0.2424, 0.8628, 0.6397], ["O", 0.6794, 0.578, 0.8513], ["Y", 0.7609, 0.1926, 0.5633], ["O", 0.672, 0.8109, 0.7326], ["O", 0.1957, 0.6576, 0.6896], ["Y", 0.7615, 0.8944, 0.5295], ["Y", 0.5718, 0.3053, 0.925], ["O", 0.7875, 0.7799, 0.8131], ["O", 0.2642, 0.272, 0.5053], ["Y", 0.2831, 0.9947, 0.865], ["Ti", 0.8569, 0.9354, 0.6206], ["O", 0.3368, 0.5664, 0.9444], ["Y", 0.5435, 0.9505, 0.7336], ["O", 0.4621, 0.6134, 0.8704]]}, "definitions": "The barrier for holes is the channel's valence edge less the insulator's, and that for electrons is the insulator's conduction edge less the channel's. By our own rule, the glass's valence edge passes over one filled level for every 20 anions, which in oxides usually puts it 0.2 to 0.7 eV under the highest, and with nitrogen can put it further. Its conduction edge passes over up to as many empty levels that are spread over fewer than ten atoms.", "run_times": ["r²SCAN and HSE06 on the channel's crystal in our DFT code (8 atoms): 322 s on 16 vCPUs (Intel Xeon).", "melt, quench and vibrations of the glass with PET-MAD, 6 runs (104 atoms): 2,164 to 2,673 s each on 4 vCPUs (AMD EPYC).", "r²SCAN relaxation of the glass in our DFT code, 6 runs (104 atoms): 203 to 1,506 s each on 16 vCPUs (AMD EPYC, Intel Xeon).", "levels of the glass in our DFT code, once with HSE06 and twice with dielectric-dependent PBE0, 6 runs (104 atoms): 273 to 730 s each on 16 vCPUs (AMD EPYC, Intel Xeon).", "melt and quench of the insulator on the channel with PET-MAD, 10 runs (243 atoms): 545 to 1,285 s each on 16 vCPUs (AMD EPYC, Intel Xeon).", "r²SCAN relaxation of the stack in our DFT code, 10 runs (243 atoms): 254 to 771 s each on 16 vCPUs (AMD EPYC, Intel Xeon)."]}